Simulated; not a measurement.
{"formula": "SrCaF4", "space_group": "P4/mmm", "property": "relaxed structure and formation energy", "method": {"name": "r²SCAN", "program": "dft", "known_error": "On oxides and halides in our tests, it missed measured formation enthalpies by 0.07 eV per atom and volumes by 1% on average. Its competing phases and elements may have used any of our builds. Put on one zero, their energies agreed within 0.13 meV per atom in nine of ten, but about one magnetic run in fifty ended in another state."}, "notes": ["A learned potential took the relaxation's first steps, and DFT finished it. No distortion of lower symmetry was looked for, except any that an order of spins or orbitals brings, so the crystal may be unstable against one.", "The hull is built from a list of measured and predicted phases of these elements, in the same method. Most of those were relaxed by a learned potential and then loosely by DFT, which in a few left the potential's cell as it was.", "The formation energy is relative to fcc Sr (ferromagnetic in r²SCAN, unlike the real metal; the moments lower that metal by about 8 meV per Sr atom), fcc Ca and F₂ molecules.", "The gap of a halide in r²SCAN is typically 25 to 35% too narrow, by our tests."], "values": {"formation_energy_eV_per_atom": -4.226, "energy_above_hull_meV_per_atom": 16, "cohesive_energy_eV_per_atom": 5.46, "band_gap_eV": 7.6, "gap_is_direct": false, "least_direct_gap_eV": 7.64, "density_g_per_cm3": 3.81, "volume_Å3_per_atom": 14.79, "magnetic_order": "none", "dimensions_of_bonding": 3, "is_polar": false, "nearest_neighbours_Å": {"Ca–F": 2.39, "Sr–F": 2.48}, "neighbours": {"Sr": "8 F at 2.48 Å [SrF₈ cube]", "Ca": "8 F at 2.39 Å [CaF₈ cube]", "F": "2 Ca at 2.39 Å and 2 Sr at 2.48 Å"}, "shortest_distances_of_other_pairs_Å": {"Sr–Sr": 3.96, "Ca–Ca": 3.96, "Sr–Ca": 3.98}, "lowest_mixture_of_other_formulas": [{"formula": "CaF2", "space_group": "Fm-3m", "share_of_atoms": 0.5, "formation_energy_eV_per_atom": -4.245, "structure_is_from": "the Materials Project"}, {"formula": "SrF2", "space_group": "Fm-3m", "share_of_atoms": 0.5, "formation_energy_eV_per_atom": -4.24, "structure_is_from": "the Materials Project"}], "energy_above_that_mixture_meV_per_atom": 16}, "structure": {"cell": {"a": 3.964, "c": 5.647}, "sites": [["Sr", "1a", 0, 0, 0], ["Ca", "1d", 0.5, 0.5, 0.5], ["F", "4i", 0, 0.5, 0.2626]], "relaxed_in": "r²SCAN", "before_relaxation": {"source": "a calculated one from the Open Quantum Materials Database", "space_group": "P4/mmm", "cell": {"a": 3.862, "c": 5.493}, "sites": [["Sr", "1a", 0, 0, 0], ["Ca", "1d", 0.5, 0.5, 0.5], ["F", "4i", 0, 0.5, 0.264]]}}, "notes_on_the_results": {"notes": ["Through its 8 F, Sr shares edges with 4 Sr and 8 Ca. Through its 8 F, Ca shares edges with 8 Sr and 4 Ca.", "Another structure of this formula, one from Alexandria in space group I4_1/amd, lies 2 meV per atom below the crystal, which counts as a tie, and has nearly the same volume.", "No moments survive from a start with parallel spins.", "The band gap is indirect, from M to Γ. The least direct gap lies at Γ."]}, "run_times": {"relaxation_and_ground_state": ["The learned potential PET-MAD, first guess at the structure, which DFT may not use (6 atoms): 11 s on 4 vCPUs (Intel Xeon).", "r²SCAN single point, 2 runs (6 atoms): 6 s (96 k-points, spin-polarised) and 8 s (490 k-points) on 4 vCPUs (AMD EPYC).", "r²SCAN relaxation (6 atoms, 96 k-points, 6 steps): 8 s on 4 vCPUs (AMD EPYC).", "r²SCAN single point with band energies, 3 runs (6 atoms, 96 k-points): from 5 s (bands at 73 k-points) to 6 s (bands at 11 k-points) on 4 vCPUs (AMD EPYC), summing to 16 s.", "Together these used 3.3 vCPU-minutes."]}}